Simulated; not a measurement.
{"film": "amorphous InGaZnO₄ (cooled at 3 K/ps)", "defect": "an oxygen vacancy", "method": "Plane-wave PAW DFT in VASP 6.6.1, with the potentials In_d, Ga_d_GW, Zn, O and H, at 450 eV, in a periodic amorphous cell of about 72 metal atoms, made self-consistent at the one k-point (¼, ¼, ¼). Each run begins with a rough one in PBEsol, which in a charged cell gives a BRMIX warning, as it starts from neutral atoms. Every run is a single point at a structure that r²SCAN relaxed in our DFT code, in a cell that a learned potential had quenched. A defect's structure is a minimum from a search about one site. It needn't be the lowest there, nor its charge the stable one. The cell has one defect for about 100 O, and a uniform background cancels any charge. Its O are matched to the perfect film's by the least movement, which also names any vacant site, and a distance from the defect is from the nearest of that site and its H. r²SCAN and LAK are meta-GGAs, and HSE06 is a screened hybrid. A shift is a core electron's binding energy, as XPS sees it, less its element's mean in the perfect cell. An initial-state shift has no hole, and is that of the depth of r²SCAN's 1s level, for the metals too. A shift with the hole comes from the cost in total energy of taking an electron from one atom's O 1s, In 3d, Ga 2p or Zn 2p shell and out of the cell, while the valence electrons relax, without spin, and the atoms and the other core electrons are held. That cost less the 1s level's depth is set against its mean over eight O, or two atoms of that metal, drawn at random from the perfect cell, and the difference is added to the initial-state shift. A defect's cell is aligned with the perfect one on the levels of the half of the atoms that lie furthest from the defect. The atoms described are any hydroxyl's O, the nearest metal to any H on metal and, where electrons are trapped, the nearby metal or pair of metals whose spheres gain most s electrons in r²SCAN. Beside an H, those must also match the metals that hold the electrons in our DFT code. If that leaves no O or no metal, the most changed one is added, which is that within 4 Å whose 1s level the defect moves most, up or down. In, Ga and Zn count as bonded to O within 2.65, 2.35 and 2.5 Å, and to H within 2.45, 2.2 and 2.25, and H to O within 1.3.", "film's_making": "The film is modelled by 8 cubic, periodic and stoichiometric cells of 168 atoms, with no surface and no hydrogen of their own. A learned potential cooled each from a melt, at 3 K/ps from 1,900 to 700 K, at no pressure. r²SCAN relaxed the cells to zero pressure, though a cube keeps a shear stress of about 1 GPa, and aged them: it put a vacancy (neutral, and +2) or a proton at each O, or a hydride beside each metal atom, relaxed, undid that and relaxed again, and kept any form that was over 0.04 eV lower with no O–O or metal–metal bond. A wider search can still find lower ones. A sputtered or ALD film isn't made so, and its structure may differ.", "known_errors": "An initial-state shift can have the wrong sign beside a defect: in our first 450 or so defects, r²SCAN's hole added 0.4 to 1.0 eV at a hydroxyl, and took 0.3 to 1.0 eV from a metal with trapped electrons, 0.2 ± 0.1 from a hydride's metal and 0.1 ± 0.2 from an O beside a vacancy. Beside a charged defect that was alone, with no free carriers, the shifts would be roughly 0.2 eV higher for each positive charge and lower for each negative one, which can be 100% of them, and that isn't added. The few drawn atoms leave the zero of the shifts with a hole unsure by about 0.04 eV, or 8% of a shift of 0.5 eV. In five defects' cells, a cutoff of 600 eV or four k-points moved r²SCAN's shifts by at most 0.01 eV, or 2% of their mean size. Between gases, such shifts were within about 5% of those of PySCF with all electrons, though each metal had only two or three gases. No larger cell was tried, and no second code has repeated a film.", "lab_check": "Against hydroxyls' measured O 1s shifts in eight crystalline hydroxides and oxyhydroxides, r²SCAN's were 14% (0.16 eV) off on average, mostly too small, which passes our bar of 25%. LAK's and HSE06's were 12% off. In amorphous InGaZnO₄, ZnGa₂O₄ and ZnAl₂O₄, seven separations of O 1s from a metal's line, less the same in that metal's own oxide, were 92% (0.23 eV) off in r²SCAN, which misses that bar, though the sources themselves scatter by 0.1 to 0.3 eV. The shifts of metal–metal bonds in GaSe and InSe had the right sign and were 33% too small, but are too few for a test. No shift at a vacancy or a hydride was checked.", "series": "XPS shifts: oxygen vacancies in amorphous InGaZnO₄ (cooled at 3 K/ps)", "cell": {"name": "cell 2, site 90", "atoms_with_no_defect": "In24 Ga24 Zn24 O96", "side_Å": 12.95, "film's_density_g/cm³": 5.88}, "charge": "0", "metals_about_the_vacant_site_in_the_perfect_film": "Ga2Zn", "atoms_within_4_Å_of_the_defect_or_described_below,_by_their_numbers_in_this_cell,_xyz_in_Å": "the vacant site: 0.00 0.00 0.00; Ga 35: -1.11 -0.81 0.28; Zn 53: 0.53 0.20 -1.33; Ga 37: 1.39 0.82 1.33; O 79: 2.10 0.90 -0.33; O 76: -0.02 0.59 2.55; O 120: -2.48 0.15 1.15; O 116: -0.76 -2.09 1.73; O 134: 0.34 1.97 -2.20; O 136: -2.05 -2.15 -0.65; O 77: 2.34 -0.58 2.20; O 117: 1.31 -0.89 -2.89; O 103: 0.16 3.29 0.67; Zn 51: 0.29 -3.44 0.82; O 99: -1.87 -0.52 -3.04; Zn 57: -2.03 0.84 2.86; In 21: 0.63 -1.41 3.30; In 6: -0.85 3.44 -1.31; O 75: 2.19 2.32 2.25; O 135: 3.66 -1.36 -0.44; Ga 47: 3.26 1.87 -1.32; O 164: 1.62 -3.60 -0.63", "about_this_form": ["The perfect film here is a lower form of the cell, to which the search for this defect led, though the drawn atoms are the first form's."], "atoms": [{"line": "O 1s of atom 77", "is": "the most changed O within 4 Å", "neighbours_(and_how_many_O_each_metal_has)": "Ga at 1.90 Å (4 O), In at 2.20 Å (7 O), In at 2.21 Å (6 O), In at 2.57 Å (6 O)", "from_the_defect_Å": 3.27, "in_the_perfect_film": "Ga at 1.98 Å (5 O), In at 2.16 Å (4 O), In at 2.22 Å (6 O), In at 2.32 Å (6 O)", "moved_from_there_Å": 0.2, "initial-state_shift_in_r²SCAN_eV": -0.36, "of_which_the_change_from_the_perfect_film_eV": -0.64, "shift_with_the_hole_eV": {"r²SCAN": -0.52, "LAK": -0.51, "HSE06": -0.55}}, {"line": "Ga 2p of atom 35", "is": "a metal with a share of the trapped electrons", "neighbours": "O at 1.88, 1.88 and 1.97 Å; nearest metal Zn at 2.51 Å", "from_the_defect_Å": 1.41, "in_the_perfect_film": "O at 1.80, 1.83, 1.83 and 1.89 Å; nearest metal Zn at 2.97 Å", "moved_from_there_Å": 0.46, "s_electrons_gained_in_r²SCAN": 0.1, "initial-state_shift_in_r²SCAN_eV": -0.41, "of_which_the_change_from_the_perfect_film_eV": -0.04, "shift_with_the_hole_eV": {"r²SCAN": -0.91, "LAK": -0.93, "HSE06": -0.98}}, {"line": "Zn 2p of atom 53", "is": "a metal with a share of the trapped electrons", "neighbours": "O at 1.98, 1.99 and 2.05 Å; nearest metal Ga at 2.51 Å", "from_the_defect_Å": 1.45, "in_the_perfect_film": "O at 1.91, 1.93, 1.94 and 2.02 Å; nearest metal Ga at 2.84 Å", "moved_from_there_Å": 0.56, "s_electrons_gained_in_r²SCAN": 0.05, "initial-state_shift_in_r²SCAN_eV": 0.17, "of_which_the_change_from_the_perfect_film_eV": 0.59, "shift_with_the_hole_eV": {"r²SCAN": -0.43, "LAK": -0.47, "HSE06": -0.51}}], "other_atoms_within_4_Å": {"columns": "the atom (and its neighbours), its distance from the defect in Å, its initial-state shift in r²SCAN, and the change in that from the perfect film, in eV", "rows": ["Ga 37 (4 O, was 5 O) 2.10 0.13 0.19", "O 79 (Ga2Zn) 2.31 -0.23 0.35", "O 76 (InGaZn2) 2.62 -0.14 0.13", "O 120 (InGaZn) 2.74 -0.44 -0.37", "O 116 (InGaZn2) 2.82 -0.01 -0.42", "O 134 (In2Zn) 2.97 -0.63 -0.03", "O 136 (InGaZn) 3.04 -0.56 -0.33", "O 117 (GaZn3) 3.30 0.09 -0.25", "O 103 (In2Ga) 3.36 -0.20 -0.07", "Zn 51 (4 O) 3.55 -0.07 -0.21", "O 99 (InGa2) 3.60 -0.06 -0.17", "Zn 57 (4 O) 3.61 0.03 0.03", "In 21 (7 O, was 6 O) 3.65 0.08 -0.12", "In 6 (5 O) 3.78 -0.14 -0.02", "O 75 (In2GaZn) 3.90 0.17 0.02", "O 135 (InGaZn) 3.92 -0.15 -0.19", "Ga 47 (4 O) 3.98 -0.11 0.01", "O 164 (In2Zn2, was InZn2) 4.00 -0.23 0.13"]}, "initial-state_shifts_in_r²SCAN_of_the_cell's_95_O": {"mean_change_from_the_perfect_film_of_the_13_within_4_Å_eV": -0.14, "greatest_eV": {"here": 0.95, "at_the_same_sites_in_the_perfect_film": 1.01}, "number_over_+0.8_eV": {"here": 3, "at_the_same_sites_in_the_perfect_film": 2}}, "mean_seconds_for_one_hole_on_16_vCPUs,_with_the_last_two_starting_from_r²SCAN's_orbitals": {"the start in PBEsol": 399, "r²SCAN": 755, "LAK": 825, "HSE06": 3102}, "run_times": ["r²SCAN ground state, with core levels and field gradients, in VASP, 2 runs (167 to 168 atoms): 637 to 954 s each on 16 vCPUs (AMD EPYC, Intel Xeon).", "single points with a core hole in r²SCAN, then LAK, then HSE06, in VASP, 3 runs (167 atoms): 4,173 to 5,541 s each on 16 vCPUs (AMD EPYC).", "LAK ground state, with core levels and field gradients, in VASP (167 atoms): 656 s on 16 vCPUs (Intel Xeon).", "HSE06 ground state, with core levels and field gradients, in VASP (167 atoms): 3,027 s on 16 vCPUs (AMD EPYC)."]}